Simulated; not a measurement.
{"formula": "InS", "space_group": "Pnnm", "property": "point defect", "of": {"defect": "P on S's site"}, "method": {"name": "DD-RSH-CAM supercell at one k-point, with the atoms held where r²SCAN left them after a search in PBEsol, and corrected for its size", "program": "VASP 6.6.1, with our DFT code for the band gap and the permittivities, and pydefect 0.10.1 for the correction", "known_error": "Four deep acceptors' levels were 0.4 to 1.2 eV deeper than measured."}, "notes": ["Charges from +3 to −1 were calculated, in a supercell of 48 atoms whose images lie 10.2 Å apart. There, at one mean-value k-point, away from Γ, VASP relaxed 16 defect structures with PBEsol, and then, with r²SCAN, the best at each charge that the defect held. A relaxation stops, often at its first step in the second functional, once it is predicted to gain under 4 meV more in the first or 8 meV in the second, and that gain is counted. One that runs out of steps may have up to 50 meV left. The size correction (after Kumagai and Oba) uses a static permittivity of 12.7 to 15.5 by axis.", "VASP then ran DD-RSH-CAM on four of the defect's structures and on the perfect cell, with the atoms held. Those are the states that were stable in r²SCAN or might become so, and the hybrid hasn't tested any other charge. The valence-band top is the perfect cell's highest level, moved by r²SCAN's step from its k-point to the true top, and the gap of 2.4 eV is DD-RSH-CAM's by our DFT code. DD-RSH-CAM's share of exact exchange falls from 100% at short range to 13% at long range, which is the inverse of the crystal's electronic permittivity, and is half way between at 0.4 Å.", "Only the nearest neighbours are listed, so longer bonds may be left out.", "The remaining notes are on the crystal's structure and ground state.", "The gap in r²SCAN is typically 20 to 30% too narrow, by our tests."], "caution": "Some of these results are doubtful; see the notes after them.", "structure": {"cell": {"a": 4.703, "b": 10.658, "c": 3.964}, "sites": [["In", "4g", 0.124, 0.1194, 0], ["S", "4g", 0.0417, 0.6552, 0]], "relaxed_in": "r²SCAN", "starting_structure": "a measured one from the Crystallography Open Database"}, "values": {"host_band_gap_eV": 2.4, "stable_charges": null, "transition_levels": [{"charges": "+3/+1", "above_valence_band_eV": null, "below_conduction_band_eV": null}, {"charges": "+1/-1", "above_valence_band_eV": null, "below_conduction_band_eV": null}]}, "ground_state": {"method": "r²SCAN", "program": "our DFT code", "energy_above_hull_meV_per_atom": 0, "magnetic_order": "none"}, "notes_on_the_results": {"notes": ["As the Fermi level rises through the gap, the defect's charge seems to go from +3 to +1, then −1. (+3/+1) isn't settled, and came out 0.03 eV above the valence-band top and 2.37 eV below the conduction-band bottom. It takes more than one electron at once, but there the charge +2 lies 0.01 eV higher, so near that a negative U isn't shown. (+1/−1) isn't settled: at a charge of 0, the search for a trapped hole found only one that has at most a quarter of its orbital on any one atom, and whose depth this method can't give. Whatever that state's energy, the charges +1 and −1 cross 0.94 eV above the valence-band top and 1.47 eV below the conduction-band bottom, so the acceptor level is at least that deep. The charge of +1 may not be stable at all, since the state at a charge of 0 may lie lower.", "Counting from the valence-band top, the study from r²SCAN's energies, in HSE06's gap of 2.2 eV, has (+1/−1) unsettled at 0.77 eV.", "At a charge of −1, it has 3 In at 2.49 to 2.53 Å, where S had 3 In at 2.53 to 2.56 Å, and lies 0.3 Å off the site. At a charge of +1, it has 1 S at 2.18 Å and 2 In at 2.57 Å, where S had 3 In at 2.53 to 2.56 Å, and lies 0.4 Å off the site, and one S atom has moved 0.9 Å towards the defect's site. At a charge of +3, it has 1 S at 2.03 Å and 2 In at 2.59 to 2.62 Å, where S had 3 In at 2.53 to 2.56 Å, and lies 0.9 Å off the site.", "That near the valence-band top, and at so high a charge, (+3/+1) may not lie in the gap at all, given the error of the correction for the cell's size.", "Another form of this crystal is 5 meV per atom lower, so this one may be unstable to a distortion that this supercell can't hold.", "The remaining notes are on the crystal's structure and ground state.", "Its volume ends 7% larger than in the measured structure from which it began, which is beyond the usual error."]}, "run_times": {"this_property": ["Our DFT code, r²SCAN DFPT permittivity and Born charges with their ground state (8 atoms, 80 k-points, further k-points of its own for the field's response): 16 s on 16 vCPUs (AMD EPYC).", "Our DFT code, RPA@r²SCAN dielectric matrix at one q-point with its ground state (8 atoms, 4 k-points, 829 empty bands, 150 eV screening cutoff): 15 s on 16 vCPUs (AMD EPYC).", "Our DFT code, DD-RSH-CAM single point (8 atoms, 64 k-points): 24 s on 16 vCPUs (AMD EPYC).", "Our DFT code, DD-RSH-CAM's screened stand-in single point with band energies (8 atoms, 64 k-points, bands at 6 k-points): 65 s on 16 vCPUs (AMD EPYC).", "Our DFT code, r²SCAN single point (8 atoms, 48 k-points): 4 s on 4 vCPUs (AMD EPYC).", "Our DFT code, HSE06 single point with band energies (8 atoms, 64 k-points, bands at 6 k-points): 62 s on 16 vCPUs (AMD EPYC).", "Our DFT code, r²SCAN single point with band energies (8 atoms, 96 k-points, bands at 4 k-points): 6 s on 4 vCPUs (AMD EPYC).", "Our DFT code, r²SCAN DFPT Γ-point phonons, permittivity and Born charges with their ground state (8 atoms, 80 k-points, further k-points of its own for the field's response): 22 s on 16 vCPUs (AMD EPYC).", "pydefect, finite-size charge corrections, 25 runs: 2 to 3 s each on 4 vCPUs, summing to 57 s.", "Its runs, timed or not, include those on the perfect crystal, and the semilocal search for the defect's structures."]}}